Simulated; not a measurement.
{"series": "Scattering at the faces of Ni3Al (L12), flat and bare", "what_changes": "the face", "about": "These values are gathered from the members' own records, and the series may have further members that aren't given here. A pair of members is compared in the methods that have both. The methods disagree on it if two put it in opposite orders, each by more than any stated margin, and it's otherwise too close to tell if one is within that margin. Signs are counted likewise. A percentage is null where the mean size is within the margin. Agreement between methods doesn't show that they're right.", "quantities": [{"quantity": "drift_lost", "methods_and_checks": ["Plane-wave PAW DFT in the DFT code gave the probabilities with which the face reflects each Bloch state at the Fermi level of a half-infinite crystal into each other one. Boltzmann's equation then gave what that costs a current along the face, with the crystal's own band velocities and one mean free path for all states. Nothing is fitted. Each face is flat, and was relaxed in r²SCAN in its smallest repeat. All methods share those structures. Faces and their endings were chosen by their geometry, and not by their energies. drift_lost is 0 for a face that keeps every electron's velocity along it, and 1 for a diffuse one, and it passes 1 where electrons are turned back. One minus it is the specularity that gives a thick film the same resistivity under Fuchs' boundary condition on this crystal's own Fermi surface. That isn't the one that the free-electron formula would fit, nor the share that keeps its wavevector. The added resistivity times the thickness is for one such face on a film that is much thicker than the mean free path, and doesn't depend on that path. Both are means over the current's directions in the face, unless one is named. A point defect's cross-section is the rise in drift_lost over the flat bare face's, times the area for each defect. The atoms are frozen. Left out are roughness on scales beyond the cell, any conduction by surface states or by a covering layer itself, collisions while an electron lingers at the face, and a thin film's own quantised bands. This method missed its lab check. The main method differed from 14 measured rises in resistivity of thin single-crystal films, of 6 elemental metals, by a factor of 1.8 on average (all too low), with a guessed roughness or cover and the other face diffuse. In the one magnet it was over fourfold too low. It differed from 12 measured effects of covering or roughening a face by a factor of 2.0 on average, and on differences between one metal's covers did hardly better than predicting none. Nearly all of those measurements are from one laboratory. No compound has a firm check. Earlier calculations of scattering at faces missed too. For adsorbates in eight small cells, a cutoff of 570 eV, a thicker slab and a denser self-consistent mesh each moved drift_lost by at most 1.5%, four times the summed k-points by at most 3% (but one bare face's by 7%), and a deeper and finer relaxation by at most 6%. Cells 1.5 times as wide moved it by at most 3% for four rough faces and by +13% for an oxidised one, and raised four lone adsorbates' cross-sections by 0 to 23%. A smearing of 0.2 eV can itself change a face's reflections. Quantum wave packets, in tight-binding models fitted to DFT, were run on wide unrelaxed films 4 to 10 nm thick, with a lifetime of 15 fs. Their rise over the bulk's resistivity was the following multiple of this model's for the same finite film: 1.07 to 1.4 for rough Cu(111) and Cu(100), 1.4 to 1.6 for rough Rh(111), 1.6 to 2.4 for rough Mo(100), 0.8 to 0.9 for flat Cu(111), 1.2 to 1.3 for flat Rh(111), and 1.6 to 1.9 for flat Mo(100). On flat Cu(100) they gave a rise of 2 to 4%, where this model gives under 0.5%."], "members": [{"member": "Ni3Al(100), ending in Al and Ni"}, {"member": "Ni3Al(100), ending in Ni"}, {"member": "Ni3Al(110), ending in Al and Ni"}, {"member": "Ni3Al(110), ending in Ni"}, {"member": "Ni3Al(111)"}]}, {"quantity": "one face's added resistivity times the film's thickness, in µΩ cm nm", "methods_and_checks": ["Plane-wave PAW DFT in the DFT code gave the probabilities with which the face reflects each Bloch state at the Fermi level of a half-infinite crystal into each other one. Boltzmann's equation then gave what that costs a current along the face, with the crystal's own band velocities and one mean free path for all states. Nothing is fitted. Each face is flat, and was relaxed in r²SCAN in its smallest repeat. All methods share those structures. Faces and their endings were chosen by their geometry, and not by their energies. drift_lost is 0 for a face that keeps every electron's velocity along it, and 1 for a diffuse one, and it passes 1 where electrons are turned back. One minus it is the specularity that gives a thick film the same resistivity under Fuchs' boundary condition on this crystal's own Fermi surface. That isn't the one that the free-electron formula would fit, nor the share that keeps its wavevector. The added resistivity times the thickness is for one such face on a film that is much thicker than the mean free path, and doesn't depend on that path. Both are means over the current's directions in the face, unless one is named. A point defect's cross-section is the rise in drift_lost over the flat bare face's, times the area for each defect. The atoms are frozen. Left out are roughness on scales beyond the cell, any conduction by surface states or by a covering layer itself, collisions while an electron lingers at the face, and a thin film's own quantised bands. This method missed its lab check. The main method differed from 14 measured rises in resistivity of thin single-crystal films, of 6 elemental metals, by a factor of 1.8 on average (all too low), with a guessed roughness or cover and the other face diffuse. In the one magnet it was over fourfold too low. It differed from 12 measured effects of covering or roughening a face by a factor of 2.0 on average, and on differences between one metal's covers did hardly better than predicting none. Nearly all of those measurements are from one laboratory. No compound has a firm check. Earlier calculations of scattering at faces missed too. For adsorbates in eight small cells, a cutoff of 570 eV, a thicker slab and a denser self-consistent mesh each moved drift_lost by at most 1.5%, four times the summed k-points by at most 3% (but one bare face's by 7%), and a deeper and finer relaxation by at most 6%. Cells 1.5 times as wide moved it by at most 3% for four rough faces and by +13% for an oxidised one, and raised four lone adsorbates' cross-sections by 0 to 23%. A smearing of 0.2 eV can itself change a face's reflections. Quantum wave packets, in tight-binding models fitted to DFT, were run on wide unrelaxed films 4 to 10 nm thick, with a lifetime of 15 fs. Their rise over the bulk's resistivity was the following multiple of this model's for the same finite film: 1.07 to 1.4 for rough Cu(111) and Cu(100), 1.4 to 1.6 for rough Rh(111), 1.6 to 2.4 for rough Mo(100), 0.8 to 0.9 for flat Cu(111), 1.2 to 1.3 for flat Rh(111), and 1.6 to 1.9 for flat Mo(100). On flat Cu(100) they gave a rise of 2 to 4%, where this model gives under 0.5%."], "members": [{"member": "Ni3Al(100), ending in Al and Ni"}, {"member": "Ni3Al(100), ending in Ni"}, {"member": "Ni3Al(110), ending in Al and Ni"}, {"member": "Ni3Al(110), ending in Ni"}, {"member": "Ni3Al(111)"}]}]}